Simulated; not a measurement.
{"formula": "LaC2IO6", "space_group": "C2/c", "property": "effective masses", "method": {"name": "r²SCAN without spin–orbit coupling or phonons, as the bare bands' conductivity masses, averaged over each edge's carriers at 300 K", "program": "The DFT code and BoltzTraP2 26.3.1"}, "notes": ["A carrier's mass is the harmonic mean over directions.", "The distance to the next band is the least at one k-point, among the states within 0.1 eV of the edge.", "Spin–orbit coupling on its heavy atoms can change the masses markedly.", "Coordinates of k are in the reciprocal axes of the conventional cell.", "The remaining notes are on the crystal's structure and ground state.", "The gap in r²SCAN is typically 20 to 30% too narrow, by our tests.", "With spin–orbit coupling a gap in r²SCAN is usually too narrow, so it needn't be nearer the real one than the gap without."], "caution": "Some of these results are doubtful; see the notes after them.", "structure": {"cell": {"a": 9.714, "b": 9.405, "c": 7.98, "beta": 123.68}, "sites": [["La", "4e", 0, 0.074, 0.25], ["C", "8f", 0.2429, 0.3588, 0.2203], ["I", "4e", 0, 0.6038, 0.25], ["O", "8f", 0.1331, 0.0873, 0.6171], ["O", "8f", 0.1503, 0.2653, 0.2163], ["O", "8f", 0.2272, 0.4124, 0.0578]], "relaxed_in": "r²SCAN", "starting_structure": "a calculated one from the Alexandria database"}, "values": {"electron_mass_mₑ": 6.1, "electron_masses_by_direction_mₑ": {"at 10° from [101]": 3.0, "at 3° from [10−1]": 12, "along b": 13}, "electron_density_of_states_mass_mₑ": 8.3, "effective_density_of_conduction_states_at_300_K_per_cm3": 6e+20, "conduction_bottom_at": "near k = (0.19, 0, −0.26)", "distance_to_the_next_conduction_band_eV": 0.06, "hole_mass_mₑ": 7.9, "hole_masses_by_direction_mₑ": {"along a": 5.9, "along b": 6.8, "normal to the ab plane": 16}, "hole_density_of_states_mass_mₑ": 15, "effective_density_of_valence_states_at_300_K_per_cm3": 1.4e+21, "valence_top_at": "zone-boundary point k = (0.5, 0.5, 0)", "distance_to_the_next_valence_band_eV": 0.0}, "ground_state": {"method": "r²SCAN", "program": "dft", "energy_above_hull_meV_per_atom": 51, "magnetic_order": "none"}, "notes_on_the_results": {"on_the_method": {"known_error": "We have no test on bands as narrow as its electrons' and holes', whose masses depend strongly on the functional, and whose real carriers often hop as small polarons."}}, "run_times": {"this_property": ["r²SCAN single point with band energies, 5 runs (20 atoms, 32 k-points): from 13 s (bands at 54 k-points) to 54 s (bands at 320 k-points) on 16 vCPUs, summing to 2.5 min.", "r²SCAN single point with band energies (20 atoms, 32 k-points, bands at 1 k-point): 12 s on 4 vCPUs (Intel Xeon).", "BoltzTraP2, band interpolation and Boltzmann transport (20 atoms, 6 bands, 578 irreducible k-points): 7 s on 4 vCPUs (AMD EPYC).", "Together these used 41 vCPU-minutes."]}}